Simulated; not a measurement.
{"formula": "RbCaAlTe3", "space_group": "Cmcm", "property": "band gap", "method": {"name": "HSE06, without phonons or spin–orbit coupling, but for the values that name the coupling", "program": "dft", "known_error": "In our tests on 150 semiconductors to which it gave 1 to 4 eV, HSE06 missed the measured gap by 0.3 eV on average, and was up to about 1 eV too narrow in ionic ones."}, "notes": ["The change that spin–orbit coupling makes to the gap is from HSE06 made self-consistent with it.", "In our tests on 16 gaps under 4 eV, HSE06 with the coupling was 0.2 eV narrower than measured on average, and it can be 1 eV narrower in an ionic crystal."], "values": {"band_gap_eV": 1.97, "gap_type": "direct", "valence_top_at": "Γ", "conduction_bottom_at": "Γ", "least_direct_gap_eV": 1.97, "band_gap_with_spin_orbit_eV": 1.81, "least_direct_gap_with_spin_orbit_eV": 1.81}, "structure": {"cell": {"a": 4.391, "b": 16.089, "c": 12.057}, "sites": [["Rb", "4c", 0, 0.2575, 0.25], ["Ca", "4a", 0, 0, 0], ["Al", "4c", 0, 0.5457, 0.25], ["Te", "4c", 0, 0.9416, 0.25], ["Te", "8f", 0, 0.3689, 0.5693]], "relaxed_in": "r²SCAN+rVV10", "starting_structure": "a calculated one from the Open Quantum Materials Database"}, "ground_state": {"method": "r²SCAN+rVV10", "program": "dft", "energy_above_hull_meV_per_atom": 32, "band_gap_eV": 1.62, "band_gap_with_spin_orbit_eV": 1.49, "magnetic_order": "none"}, "run_times": {"this_property": ["HSE06 single point with band energies (12 atoms, 24 k-points, bands at 2 k-points): 33 s on 16 vCPUs (Intel Xeon).", "HSE06 single point (12 atoms, 10 k-points): 9 s on 16 vCPUs (Intel Xeon).", "HSE06+SOC single point (12 atoms, 10 k-points): 75 s on 16 vCPUs (Intel Xeon).", "Together these used 31 vCPU-minutes."]}}